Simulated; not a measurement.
{"formula": "SrMn2V2O8", "space_group": "I4_1cd", "property": "band gap", "method": {"name": "HSE06, without phonons or spin–orbit coupling", "program": "dft", "known_error": "In our tests on 44 magnetic insulators of 3d metals, HSE06 missed the measured gap, mostly an edge of absorption, by 0.7 eV on average, and was usually too wide."}, "notes": ["HSE06's band edges were sought on its k-mesh, at points where the ground state's bands lie at or near their edges, and where its own levels pointed to a narrower gap. So a place that symmetry doesn't fix is usually taken from those bands, and is only rough.", "Excitations within a partly filled d shell can absorb light far below this gap.", "Coordinates of k are in the reciprocal axes of the conventional cell.", "The remaining notes are on the crystal's structure and ground state.", "r²SCAN+U can choose the wrong magnetic order, or give one to a crystal that really has none."], "values": {"band_gap_eV": 3.42, "gap_type": "indirect", "valence_top_at": "near k = (0, 0, 0.54)", "conduction_bottom_at": "zone-boundary point k = (1, 0, 0)", "least_direct_gap_eV": 3.46, "least_direct_gap_at": "near k = (0.08, 0, 0.6)", "sizes_of_the_largest_moments_within_atomic_spheres_μB": {"Mn": 4.13}}, "structure": {"cell": {"a": 12.437, "c": 8.671}, "sites": [["Sr", "8a", 0, 0, 0], ["Mn", "16b", 0.1675, 0.17, 0.2961], ["V", "16b", 0.0785, 0.264, 0.9284], ["O", "16b", 0.0014, 0.1757, 0.3349], ["O", "16b", 0.0025, 0.3582, 0.5156], ["O", "16b", 0.1537, 0.1865, 0.0548], ["O", "16b", 0.1563, 0.3321, 0.794]], "relaxed_in": "r²SCAN+U (U = 1.7 eV on Mn and 1 eV on V)", "starting_structure": "a calculated one from the Materials Project"}, "ground_state": {"method": "r²SCAN+U", "program": "dft", "energy_above_hull_meV_per_atom": 0, "band_gap_eV": 2.42, "magnetic_order": "antiferromagnetic"}, "run_times": {"this_property": ["HSE06 single point with band energies (52 atoms, 2×2×2 k-mesh, bands at 3 k-points, spin-polarised): 1.9 min on 32 vCPUs (AMD EPYC)."]}}